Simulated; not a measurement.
{"formula": "VP3O9", "space_group": "Cc", "property": "Bader charges", "method": {"name": "r²SCAN+U (U = 1 eV on V), with Bader's analysis of the density", "program": "our DFT code", "known_error": "In our tests on over 100 crystals, our DFT code's and VASP's mean charges of an element differed by 0.01 e in the median, and by about 0.3 e at most, in perchlorates, where our DFT code's match a calculation with all the electrons."}, "notes": ["Sites are numbered by element in the order of the structure's list, and are given only where an element's atoms differ by 0.05 e or more.", "A Bader charge is not an oxidation state: in a salt it's usually smaller, and in an alloy it also counts how the atoms share the space.", "Our own script averages the atoms' charges, and gives any maximum of the density on a bond between two like atoms of a non-metal or metalloid to those atoms.", "The remaining notes are on the crystal's structure and ground state.", "In our tests on oxides, the gap in r²SCAN with a U missed measured ones by 0.5 eV on average, and was about as often too wide as too narrow.", "r²SCAN+U can choose the wrong magnetic order, or give one to a crystal that really has none."], "caution": "The crystal's structure or ground state is in some doubt; see the notes after the results.", "structure": {"cell": {"a": 13.242, "b": 19.169, "c": 9.473, "beta": 127.19}, "sites": [["V", "4a", 0, 0.0796, 0], ["V", "4a", 0.0034, 0.4116, 0.0035], ["V", "4a", 0.4812, 0.2553, 0.9666], ["P", "4a", 0.1287, 0.1958, 0.303], ["P", "4a", 0.1294, 0.1365, 0.8091], ["P", "4a", 0.146, 0.4728, 0.8382], ["P", "4a", 0.2253, 0.3552, 0.7098], ["P", "4a", 0.2529, 0.3135, 0.2546], ["P", "4a", 0.2653, 0.0197, 0.7743], ["P", "4a", 0.348, 0.1369, 0.6541], ["P", "4a", 0.3522, 0.1978, 0.1529], ["P", "4a", 0.3651, 0.4691, 0.6807], ["O", "4a", 0.0179, 0.214, 0.2987], ["O", "4a", 0.0283, 0.1094, 0.818], ["O", "4a", 0.0476, 0.4644, 0.8666], ["O", "4a", 0.0914, 0.1703, 0.6419], ["O", "4a", 0.0987, 0.163, 0.1381], ["O", "4a", 0.1295, 0.4695, 0.2211], ["O", "4a", 0.1288, 0.3086, 0.5641], ["O", "4a", 0.1343, 0.3374, 0.083], ["O", "4a", 0.1534, 0.0183, 0.1232], ["O", "4a", 0.1548, 0.4007, 0.7652], ["O", "4a", 0.22, 0.2609, 0.3525], ["O", "4a", 0.2177, 0.1445, 0.4625], ["O", "4a", 0.2171, 0.1897, 0.9669], ["O", "4a", 0.2282, 0.076, 0.8579], ["O", "4a", 0.2639, 0.4083, 0.6202], ["O", "4a", 0.2824, 0.4761, 0.0251], ["O", "4a", 0.3285, 0.0616, 0.7017], ["O", "4a", 0.3343, 0.2702, 0.2151], ["O", "4a", 0.3403, 0.3667, 0.3878], ["O", "4a", 0.34, 0.324, 0.873], ["O", "4a", 0.3565, 0.1887, 0.7781], ["O", "4a", 0.3678, 0.0209, 0.4307], ["O", "4a", 0.374, 0.1422, 0.278], ["O", "4a", 0.3978, 0.499, 0.8497], ["O", "4a", 0.4524, 0.2095, 0.1293], ["O", "4a", 0.4557, 0.1355, 0.6435], ["O", "4a", 0.4736, 0.4459, 0.6845]], "relaxed_in": "r²SCAN+U (U = 1 eV on V)", "starting_structure": "a measured one from the Crystallography Open Database"}, "values": {"mean_charges_e": {"V": 2.11, "P": 3.91, "O": -1.54}, "charges_of_unlike_sites_e": {"O1": -1.5, "O2": -1.51, "O3": -1.5, "O4": -1.5, "O5": -1.49, "O6": -1.51, "O7": -1.5, "O8": -1.5, "O9": -1.51, "O10": -1.61, "O11": -1.6, "O12": -1.61, "O13": -1.61, "O14": -1.61, "O15": -1.6, "O16": -1.6, "O17": -1.6, "O18": -1.61, "O19": -1.49, "O20": -1.51, "O21": -1.5, "O22": -1.49, "O23": -1.51, "O24": -1.49, "O25": -1.5, "O26": -1.5, "O27": -1.51}, "mean_basin_volumes_Å3": {"V": 7.9, "P": 2.8, "O": 15.8}}, "ground_state": {"method": "r²SCAN+U", "program": "our DFT code", "energy_above_hull_meV_per_atom": 0, "magnetic_order": "ferromagnetic", "kind_of_order_is_decided_in_this_method": false}, "notes_on_the_results": {"notes": ["The remaining notes are on the crystal's structure and ground state.", "The magnetic order is undecided, since the lowest states are too close to rank with confidence."]}, "run_times": {"this_property": ["Our DFT code, r²SCAN+U single point with Bader charges (78 atoms, 48 k-points, spin-polarised): 8.5 min on 16 vCPUs (AMD EPYC)."]}}